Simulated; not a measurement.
{"formula": "Sc3RhO", "space_group": "Cmcm", "property": "optical response and colour of a metal", "method": {"name": "r²SCAN", "program": "dft", "known_error": "In our tests on 21 metals, its reflectance near 633 nm missed the measured one by 4 percentage points in the median, but by 19 to 28 in copper, TiN and AuAl₂, and in an earlier test by 38 in VN."}, "notes": ["The spectrum is that of independent particles, without local fields or spin–orbit coupling. The free electrons' damping isn't calculated, but taken as 0.1 eV. The transitions between bands are smeared by 0.1 eV, and their lifetimes, which would smooth peaks and dips, are left out.", "A reflectance is a flat surface's at normal incidence, and the colour is that of its mirror reflection in daylight. They and ε are means over polarisations. The film is free-standing and has that mean ε, and the sunlight is AM1.5G. The sphere is far smaller than the wavelength, and a value for a range is a mean over photon energy. The dip is the lowest clear local minimum from 390 to 750 nm, and its place is only rough.", "The lowest plasmon is taken as the first energy at which ε₁ rises through zero with an ε₂ under 2, or under 5 if that zero is sharp. The strongest peak of energy loss can lie far higher. Over 8 eV ε₁ often grazes zero, so the plasmon can be many eV wide, and another zero could have counted. Its energy hasn't been tested against measurement."], "structure": {"cell": {"a": 3.283, "b": 11.553, "c": 8.472}, "sites": [["Sc", "4c", 0, 0.0541, 0.25], ["Sc", "8f", 0, 0.3682, 0.061], ["Rh", "4c", 0, 0.7412, 0.25], ["O", "4a", 0, 0, 0]], "relaxed_in": "r²SCAN", "starting_structure": "a calculated one from the Alexandria database"}, "values": {"unscreened_plasma_energy_of_free_electrons_eV": 2.43, "least_unscreened_plasma_energy_over_polarisations_eV": 1.9, "polarisation_of_plasmon_and_onset": "along c", "lowest_plasmon_eV": 8.66, "interband_onset_eV": null, "reflectance_percent": {"450 nm": 36, "550 nm": 42, "633 nm": 52, "650 nm": 52}, "permittivity_at_633_nm": {"ε1": -2.4, "ε2": 14}, "dip_in_reflectance": {"wavelength_nm": 480, "reflectance_percent": 34}, "interband_ε2": {"0.5 eV": 59, "0.75 eV": 31, "1 eV": 24, "1.25 eV": 25, "1.5 eV": 23, "2 eV": 13, "3 eV": 10, "5 eV": 7.2}, "plasmonic_quality_−ε1/ε2_at_633_nm": 0.17, "colour_CIELAB": {"L*": 72, "a*": 8, "b*": 9, "C*": 12}, "sunlight_absorbed_by_an_opaque_piece_percent": 49, "daylight_through_a_10_nm_film_percent": 42, "width_of_hyperbolic_range_eV": 0.0, "absorption_of_a_small_sphere_in_water_um2_per_um3": {"400 to 700 nm": 20, "700 to 1350 nm": 6.2}, "mean_interband_ε2_from_800_to_2500_nm": 30}, "ground_state": {"method": "r²SCAN", "program": "dft", "energy_above_hull_meV_per_atom": 24, "magnetic_order": "none"}, "notes_on_the_results": {"notes": ["The free electrons' plasma energy is 2.43 eV (2.6 along a, 1.9 along b and 2.7 along c). The plasmon is given for light polarised along c, where the crystal conducts best. That polarisation's ε₁ first rises through zero at 2.46 eV, but with an ε₂ of 7.2 that is too damped to count as a plasmon. The lowest zero that is sharp, or has little loss, is the plasmon at 8.66 eV.", "Up to 8 eV, the mean ε₂ of the transitions between bands has a local peak of 11 at 4.1 eV. For light polarised along c, the ε₂ of the transitions between bands is already over 1 at 0.3 eV, the lowest energy that is looked at, so no onset is given. A clear window, in which it stays under 1 just above the plasmon, is looked for only where the plasmon lies under 5 eV.", "At 633 nm, by axis, ε is −6.5 + 12i along a, 1.6 + 13i along b and −2.2 + 15i along c. Depending on the polarisation, it reflects 59% along a, 45% along b and 52% along c, a contrast of 14 points.", "Between 0.5 and 5 eV, a small sphere of it in water absorbs with its most prominent peak at 2.28 eV, where its cross-section for each volume is 25 μm² per μm³ and ε is −0.91 + 7.8i for the polarisation that absorbs most. By 5 eV that cross-section has risen further, to 66. The sphere's plasmon needs ε₁ near −3.5 and a small ε₂.", "From 0.59 eV to 2.46 eV, ε₁ is negative for one polarisation and positive for another, and that is the widest of several such stretches. But to count as hyperbolic it has to be larger in size than ε₂ in both, and no such range is 0.05 eV wide. Within that stretch it comes nearest at 0.82 eV, where ε is −10 + 32i along a, 7.1 + 21i along b and −9.1 + 30i along c."]}, "run_times": {"this_property": ["r²SCAN single point with independent-particle optics (10 atoms, 432 k-points, 216-point k-mesh for the optics, 146 bands, k·p interpolation between the k-points): 1.8 min on 4 vCPUs (AMD EPYC)."]}}